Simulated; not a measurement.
{"material": "amorphous Si₆₅Na₂₂Ba₁₃ oxide", "nominal_atomic_percent": {"Ba": 5.12, "Na": 8.66, "O": 60.63, "Si": 25.59}, "how_its_cells_were_made": "The learned potential PET-MAD-S 1.6 cooled 6 melts of about 99 atoms (starting temperature 3700 to 4200 K) at 81 to 93 K/ps, with its pressure corrected to DFT's, to 45% of their starting temperature, and then to 300 K in a few ps. VASP, in r²SCAN+rVV10 without spin, then relaxed each glass's atoms and volume at 0 K. Springs kept the hot anions from pairing. So fast a quench leaves more disorder than a real glass has, and the composition may really crystallise or unmix.", "cell": "Number 5 of 6. One cell's values scatter about the glass's.", "atoms_in_the_cell": {"Ba": 5, "Na": 8, "O": 59, "Si": 25}, "structure": {"method": "A learned potential's quench, last relaxed in r²SCAN+rVV10 by our DFT code.", "cubic_cell_side_angstrom": 11.33, "positions_angstrom": {"Ba": [[3.09, 11.26, 3.31], [4.21, 5.21, 8.76], [10.18, 9.79, 0.92], [7.31, 10.73, 7.49], [7.4, 1.61, 0.29]], "Na": [[9.36, 7.27, 5.97], [1.75, 7.43, 10.35], [4.88, 5.84, 0.89], [11.15, 4.91, 7.81], [3.13, 8.93, 6.25], [9.09, 2.91, 5.24], [10.67, 1.47, 7.37], [1.08, 8.21, 3.48]], "O": [[5.21, 7.14, 4.87], [3.33, 0.71, 8.16], [11.29, 8.4, 5.41], [10.1, 5.5, 2.08], [3.22, 5.73, 4.37], [0.26, 10.52, 3.06], [3.88, 0.74, 10.64], [8.86, 8.74, 9.73], [0.7, 4.73, 0.44], [6.04, 4.73, 10.54], [5.74, 4.87, 3.68], [7.9, 8.57, 3.09], [0.16, 7.41, 0.79], [1.25, 5.98, 2.67], [3.48, 1.88, 1.46], [10.74, 11.07, 5.6], [4.87, 9.99, 9.25], [11.2, 3.21, 6.1], [7.56, 6.26, 1.86], [5.73, 3.24, 1.95], [6.42, 8.02, 9.26], [4.17, 2.41, 3.89], [1.58, 5.18, 9.3], [1.1, 9.97, 7.29], [6.83, 1.38, 9.19], [3.28, 4.36, 2.16], [7.86, 10.91, 4.52], [8.15, 4.09, 3.15], [0.06, 9.04, 9.54], [3.43, 11.17, 5.71], [3.29, 8.66, 3.67], [9.91, 9.53, 7.49], [5.48, 7.76, 2.29], [8.28, 3.66, 9.42], [8.24, 11.1, 1.88], [1.35, 1.1, 0.09], [4.91, 1.92, 6.56], [7.21, 1.78, 3.13], [0.29, 0.39, 9.12], [7.37, 8.37, 0.45], [8.36, 4.21, 0.53], [4.82, 4.66, 6.11], [2.68, 3.24, 10.65], [6.78, 3.14, 5.09], [7.67, 8.69, 5.8], [6.48, 3.61, 7.67], [8.53, 1.92, 7.29], [10.01, 0.92, 11.13], [10.22, 6.95, 8.12], [1.5, 3.82, 4.14], [8.19, 6.27, 10.26], [0.93, 1.39, 4.33], [9.73, 1.14, 3.66], [0.19, 2.91, 9.91], [4.12, 7.77, 7.91], [2.33, 2.3, 6.31], [4.13, 7.5, 10.52], [2.35, 10.14, 9.66], [5.71, 9.56, 4.13]], "Si": [[4.19, 3.0, 2.44], [0.95, 10.25, 8.88], [2.29, 4.94, 3.33], [7.32, 9.37, 4.44], [10.1, 8.39, 8.69], [6.65, 3.39, 3.43], [1.13, 2.73, 5.27], [11.1, 9.65, 6.32], [2.84, 1.77, 11.33], [7.62, 4.74, 10.46], [11.07, 0.3, 4.08], [7.57, 2.57, 8.39], [3.67, 11.07, 9.38], [3.47, 1.16, 6.57], [4.76, 8.28, 9.27], [8.23, 0.56, 3.26], [8.59, 5.02, 1.91], [0.19, 5.95, 1.4], [0.02, 1.37, 10.46], [5.72, 3.28, 6.28], [4.79, 5.57, 4.75], [7.65, 7.78, 10.26], [1.26, 4.08, 10.39], [7.07, 7.78, 1.94], [4.81, 8.26, 3.74]]}}, "density": {"method": "The volume that VASP's r²SCAN+rVV10 gave after the learned potential's quench.", "known_error": "It was 4% from the measured density (root mean square) in 45 oxide glasses and dense films.", "g_per_cm3": 2.87}, "thermal_conductivity": {"method": "Calculated by the harmonic theory of Allen and Feldman, in r²SCAN+rVV10 without spin, by our plane-wave PAW DFT code. That relaxed the cell's atoms again at its volume, to 0.003 eV/Å, and found its force constants by perturbation theory, at 500 eV and Γ. They were interpolated to 4×4×4 wavevectors, with the long-ranged forces of the Born charges. A mode's diffusivity sums its couplings to the others by the heat flux, and we gave that sum's delta function a Gaussian's standard deviation of 1.3 meV, which is four spacings of the lower half of the modes. The modes have Bose–Einstein statistics, and the structure is frozen at every temperature. Anharmonicity, the long free paths of sound waves, any electrons' heat and a film's interfaces are left out.", "known_error": "It usually reads low, and it failed its check on films. For about 55 bulk oxide glasses at room temperature, it gave a median 0.8 of the measured value, and 0.65 to 1.1 for eight in ten. About a quarter of those were measured as diffusivities, which we multiplied by our own heat capacities. For 19 oxide and nitride films the median was 0.8 too, but that range was 0.5 to 1.6, and it predicted the changes between one laboratory's films no better than assuming none. In–Zn and In–Ga–Zn oxides read 0.45 to 0.75, and no oxide of Hf or Zr could be checked. Other temperatures are nearly unchecked, and the cold values can be much lower still, as Si₃N₄'s was at 100 K.", "at_300_k_w_per_m_k": 0.674, "along_x_y_and_z_at_300_k_w_per_m_k": [0.7, 0.659, 0.663], "by_temperature_w_per_m_k": {"100 K": 0.364, "150 K": 0.486, "200 K": 0.569, "250 K": 0.629, "300 K": 0.674, "400 K": 0.737, "500 K": 0.776, "600 K": 0.802}}, "dielectric_response": {"method": "Perturbation theory in r²SCAN+rVV10 by our DFT code, on a shifted 2×2×2 mesh, with the ions' part from the harmonic modes at Γ. One soft mode can dominate that part in a cell.", "known_error": "These weren't themselves checked against measurements. In 356 oxide cells both constants were a median 2% above those of a method in VASP, whose static constant erred by about 25% against measured oxides. That one was 1.6 to 1.8 times too high for five of nine films with much La or Zr, and only 0.4 to 0.6 of the four highest measured constants, those of Nb₂O₅, SrTa₂O₆, LaLuO₃ and a bismuth borate.", "electronic_dielectric_constant": 2.36, "static_dielectric_constant": 6.35, "mean_born_charges_e": {"Ba": 2.55, "Na": 1.08, "O": -1.66, "Si": 3.07}}, "run_times": ["r²SCAN+rVV10 relaxation, perturbation theory with a field and Allen–Feldman sums in our DFT code (97 atoms): 427 s on 16 vCPUs (AMD EPYC)."]}